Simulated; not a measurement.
{"formula": "Na3Cr2NpSe6", "space_group": "C2/m", "property": "relaxed structure and formation energy", "method": {"name": "r²SCAN", "program": "dft", "known_error": "On compounds of Pa to Cm in our tests, with or without rVV10, it missed over 50 measured formation enthalpies by 0.07 to 0.08 eV per atom and 147 volumes by 2.2% on average."}, "notes": ["A learned potential took the relaxation's first steps, and DFT finished it. No distortion of lower symmetry was looked for, except any that an order of spins or orbitals brings, so the crystal may be unstable against one.", "The values with spin–orbit coupling rest on a further run, with no atom moved and the spins started along c. All the others leave it out. With Pa to Cm we haven't tested the coupling's effect on the formation energy against measurement, and it can differ much between functionals and between programs.", "The hull is built from a list of measured and predicted phases of these elements, in the same method. Most of those were relaxed by a learned potential and then loosely by DFT, which in a few left the potential's cell as it was.", "In our tests the cohesive energies of 22 transition metals missed by 0.4 eV per atom on average, and a compound carries its elements' errors in proportion.", "In our tests the cohesive energies of Th to Cm missed by up to 1 eV per atom.", "A label such as Na1 counts that element's sites, in the structure's order.", "The formation energy is relative to bcc Na, antiferromagnetic bcc Cr, α-Np and trigonal Se.", "Our list of phases has no other structure of this formula, so none was compared.", "A partly filled 5f shell has several states in r²SCAN, and a calculation can end in one that is up to 0.1 eV per atom above the lowest, with another gap and another ranking of the magnetic orders.", "The moments on neptunium are the spins alone, without the orbital moment, which opposes the spin and is usually as large or larger. The real moments on neptunium, and their order, may be quite different, or they may vanish.", "Neptunium has no stable isotope, so this crystal is radioactive.", "With spin–orbit coupling a gap in r²SCAN is usually too narrow, so it needn't be nearer the real one than the gap without.", "r²SCAN can choose the wrong magnetic order, or give one to a crystal that really has none."], "values": {"formation_energy_eV_per_atom": -1.3, "energy_above_hull_meV_per_atom": 35, "cohesive_energy_eV_per_atom": 3.78, "band_gap_eV": 0.43, "gap_is_direct": false, "least_direct_gap_eV": 0.59, "density_g_per_cm3": 5.38, "volume_Å3_per_atom": 22.75, "magnetic_order": "ferromagnetic", "kind_of_order_is_decided_in_this_method": true, "net_moment_μB_per_formula_unit": 10.0, "formation_energy_with_spin_orbit_eV_per_atom": -1.286, "band_gap_with_spin_orbit_eV": 0.32, "dimensions_of_bonding": 3, "is_polar": false, "nearest_neighbours_Å": {"Cr–Se": 2.61, "Na–Se": 2.85, "Np–Se": 2.87}, "neighbours": {"Na1": "6 Se (2 at 2.85 and 4 at 3.07 Å) [NaSe₆ octahedron, angles 78 to 102°]", "Na2": "6 Se (2 at 2.89, 2 at 3.01 and 2 at 3.09 Å) [NaSe₆ octahedron, angles 77 to 104°]", "Cr": "6 Se (2 at 2.61, 2 at 2.62 and 2 at 2.63 Å) [CrSe₆ octahedron, angles 84 to 95°]", "Np": "6 Se at 2.87 Å [NpSe₆ octahedron, angles 85 to 95°]", "Se1": "2 Cr at 2.63 Å, 3 Na (1 at 2.85 and 2 at 3.01 Å) and 1 Np at 2.87 Å", "Se2": "2 Cr at 2.61 and 2.62 Å, 1 Np at 2.87 Å and 3 Na (1 at 2.89, 1 at 3.07 and 1 at 3.09 Å)"}, "shortest_distances_of_other_pairs_Å": {"Na–Na": 3.72, "Cr–Cr": 3.88, "Cr–Np": 3.88}, "lowest_mixture_of_other_formulas": [{"formula": "NaCrSe2", "space_group": "R-3m", "share_of_atoms": 0.667, "formation_energy_eV_per_atom": -1.105, "structure_is_from": "the Materials Project"}, {"formula": "NaNpSe2", "space_group": "R-3m", "share_of_atoms": 0.333, "formation_energy_eV_per_atom": -1.793, "structure_is_from": "OQMD"}], "energy_above_that_mixture_meV_per_atom": 35}, "structure": {"cell": {"a": 6.742, "b": 11.68, "c": 7.3, "beta": 108.2}, "sites": [["Na", "2a", 0, 0, 0], ["Na", "4g", 0, 0.3407, 0], ["Cr", "4h", 0, 0.1674, 0.5], ["Np", "2d", 0, 0.5, 0.5], ["Se", "4i", 0.2087, 0, 0.7154], ["Se", "8j", 0.2454, 0.1821, 0.2846]], "relaxed_in": "r²SCAN", "before_relaxation": {"source": "a calculated one from the Alexandria database", "space_group": "C2/m", "cell": {"a": 6.73, "b": 11.658, "c": 7.359, "beta": 107.89}, "sites": [["Na", "2a", 0, 0, 0], ["Na", "4g", 0, 0.3395, 0], ["Cr", "4h", 0, 0.1673, 0.5], ["Np", "2d", 0, 0.5, 0.5], ["Se", "4i", 0.2126, 0, 0.7122], ["Se", "8j", 0.2494, 0.1792, 0.2873]]}}, "notes_on_the_results": {"notes": ["Through its 6 Se, each Na shares edges with 6 Na, 4 Cr and 2 Np, and corners with 4 Cr and 2 Np. Through its 6 Se, Cr shares edges with 6 Na, 3 Cr and 3 Np, and corners with 6 Na. Through its 6 Se, Np shares edges with 6 Na and 6 Cr, and corners with 6 Na.", "The band gap is indirect, from a point near k = (0, 0.33, 0) to the zone-boundary point k = (0.5, 0.5, 0). Both edges of the gap belong to the majority spin. The least direct gap within one spin lies at a point near k = (0.03, 1, 0.43). r²SCAN puts the filled 5f levels of neptunium too high and the empty ones too low, so the real gap may be much wider than r²SCAN's. Here k is in the reciprocal axes of the conventional cell.", "Spin–orbit coupling changes the gap by at most a third, and on average narrows the direct gaps by under a third of the least one, so the bands are taken not to be inverted by it."]}, "run_times": {"relaxation_and_ground_state": ["The learned potential PET-OMat, first guess at the structure, which DFT may not use (12 atoms): 9 s on 4 vCPUs (AMD EPYC).", "r²SCAN single point, 5 runs (12 atoms, spin-polarised): from 82 s (36 k-points) to 3.0 min (80 k-points, light settings) on 4 vCPUs (Intel Xeon), summing to 12 min.", "r²SCAN single point, 19 runs (spin-polarised): from 27 s (12 atoms, 96 k-points, light settings) to 21 min (24 atoms, 84 k-points) on 16 vCPUs, summing to 78 min.", "r²SCAN relaxation, 3 runs (spin-polarised): from 83 s (12 atoms, 180 k-points, 4 steps) to 11 min (24 atoms, 40 k-points, 5 steps) on 16 vCPUs, summing to 15 min.", "r²SCAN single point with band energies, 4 runs (12 atoms, spin-polarised): from 51 s (45 k-points, bands at 19 k-points) to 1.9 min (180 k-points, bands at 151 k-points) on 16 vCPUs (Intel Xeon), summing to 5.9 min.", "r²SCAN+SOC single point with band energies, 2 runs (12 atoms, 45 k-points): 2.9 min (bands at 19 k-points) and 15 min (with a search for the band edges over many further k-points) on 16 vCPUs (Intel Xeon).", "Together these used 32 vCPU-hours."]}}